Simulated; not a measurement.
{"formula": "OsSb2", "space_group": "Pnnm", "property": "Mössbauer parameters", "of": {"nucleus": "189Os"}, "method": {"name": "r²SCAN", "program": "dft", "known_error": "These runs use's own PAW data, which differ from the ground state's."}, "notes": ["The parameters are for atoms at rest. Velocities are for the γ ray of 36.2 keV. The coupling is eQVzz, for the ground level's tabulated quadrupole moment Q of +860 mb (Stone, IAEA, INDC(NDS)-0833, 2021).", "The isomer shift is against a source of ¹⁸⁹Ir, from the density at the nucleus by a straight line that is fitted to the measured shifts of 5 sites. So few sites, none of them in an alloy, make the known error itself unsure, and three of them are complex ions, which we calculated in salts of our own choice. We haven't compared this nucleus's calculated couplings with measured ones.", "Spin–orbit coupling is left out, which can move the gradients at and beside Os and Sb. In our tests it moved some heavy elements' by next to nothing, and Bi's in Bi₂Se₃ by over half."], "caution": "The crystal's structure or ground state is in some doubt; see the notes after the results.", "structure": {"cell": {"a": 5.967, "b": 6.723, "c": 3.243}, "sites": [["Os", "2a", 0, 0, 0], ["Sb", "4g", 0.1819, 0.3589, 0]], "relaxed_in": "r²SCAN", "starting_structure": "a measured one from the Crystallography Open Database"}, "values": {"sites": {"Os": {"isomer_shift_mm_per_s": 1.04, "quadrupole_coupling_mm_per_s": 25.16, "Vzz_1e21_V_per_m2": 35.3, "asymmetry": 0.61, "Vzz_axis": "along c"}}}, "ground_state": {"method": "r²SCAN", "program": "dft", "energy_above_hull_meV_per_atom": 0, "magnetic_order": "none"}, "notes_on_the_results": {"notes": ["By Löwdin's projections in the DFT code, Os's d orbitals hold 7.32 electrons, and dxy + dx²−y² − (dxz + dyz)/2 − dz² is +0.24, with z along the axis of Vzz. These counts move charge from anions to cations, so they compare only between sites with like neighbours, and to about 0.03 electron. A positive imbalance makes Vzz more positive, but uneven p orbitals, which aren't counted, often outweigh it.", "The remaining notes are on the crystal's structure and ground state.", "Without spin–orbit coupling, a narrow gap in r²SCAN of a compound of Sb, Te, Hg or Tl can be too wide as well as too narrow."]}, "run_times": {"this_property": ["r²SCAN single point with electric field gradients (6 atoms, 300 k-points): 17 s on 4 vCPUs (Intel Xeon).", "r²SCAN single point (6 atoms, 300 k-points): 11 s on 4 vCPUs (AMD EPYC).", "Together these used 1.9 vCPU-minutes."]}}